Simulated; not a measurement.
{"formula": "Cs3Tl(SO4)2", "space_group": "P-3m1", "property": "spin–orbit splittings at the band edges", "method": {"name": "r²SCAN with spin–orbit coupling", "program": "dft", "known_error": "In our tests on 11 semiconductors with no atom heavier than tellurium, r²SCAN's split-off energies were typically 5% under the measured ones (in Carrier and Wei, arXiv:cond-mat/0403409), while its gaps are usually too narrow, and its spin splittings have had only one test against measurement (Sakano et al., arXiv:1205.3005)."}, "notes": ["The bands, and so the gap, were made self-consistent with spin–orbit coupling, with no atom moved.", "The crystal has an inversion, which with time reversal keeps every level twofold, so no band's spins are split.", "The remaining notes are on the crystal's structure and ground state.", "The gap in r²SCAN is typically 20 to 30% too narrow, by our tests.", "With spin–orbit coupling a gap in r²SCAN is usually too narrow, so it needn't be nearer the real one than the gap without."], "structure": {"cell": {"a": 6.299, "c": 8.14}, "sites": [["Cs", "1a", 0, 0, 0], ["Cs", "2d", "1/3", "2/3", 0.316], ["Tl", "1b", 0, 0, 0.5], ["S", "2d", "1/3", "2/3", 0.7714], ["O", "2d", "1/3", "2/3", 0.9516], ["O", "6i", 0.205, 0.795, 0.7075]], "relaxed_in": "r²SCAN", "starting_structure": "a calculated one, made by putting other elements into a structure from the Materials Project or the Crystallography Open Database and relaxing it with the learned potential PET-OMat"}, "values": {"r²SCAN_gap_without_the_coupling_eV": 4.8, "r²SCAN_gap_with_the_coupling_eV": 4.31, "valence_top_at": "H", "conduction_bottom_at": "A", "valence_spin_splitting_meV": 0, "valence_spin_splitting_coefficient_α_eV_Å": 0, "conduction_spin_splitting_meV": 0, "conduction_spin_splitting_coefficient_α_eV_Å": 0}, "ground_state": {"method": "r²SCAN", "program": "dft", "energy_above_hull_meV_per_atom": 20, "magnetic_order": "none"}, "notes_on_the_results": {"notes": ["Without the coupling, the conduction edge at A has three levels within 655 meV. With it, the second pair of levels there lies 1.03 eV higher than the first, and the third 1.44 eV higher. The closest fit to one threefold level has a split-off energy of 1.09 eV. That doesn't count as a value, since levels so far apart may be unrelated, and fit by chance.", "Without the coupling, the valence edge isn't a threefold level that lies clear of the other bands, so it gets no split-off energy."]}, "run_times": {"this_property": ["r²SCAN+SOC single point with band energies (14 atoms, 36 k-points, with a search for the band edges over many further k-points): 8 s on 16 vCPUs (Intel Xeon)."]}}